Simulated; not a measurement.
{"film": "amorphous In–Ga–Zn oxide (In:Ga:Zn = 2:1:2)", "defect": "one H in an oxygen vacancy", "method": "Plane-wave PAW DFT in VASP 6.6.1, with the potentials In_d, Ga_d_GW, Zn, O and H, at 450 eV, in a periodic amorphous cell of about 72 metal atoms, made self-consistent at the one k-point (¼, ¼, ¼). Each run begins with a rough one in PBEsol, which in a charged cell gives a BRMIX warning, as it starts from neutral atoms. Every run is a single point at a structure that r²SCAN relaxed in our DFT code, in a cell that a learned potential had quenched. A defect's structure is a minimum from a search about one site. It needn't be the lowest there, nor its charge the stable one. The cell has one defect for about 100 O, and a uniform background cancels any charge. Its O are matched to the perfect film's by the least movement, which also names any vacant site, and a distance from the defect is from the nearest of that site and its H. r²SCAN and LAK are meta-GGAs, and HSE06 is a screened hybrid. A quadrupole coupling, as NMR sees it, is C_Q = eQV_zz/h, where V_zz is the largest principal value in size of the electric field gradient at the nucleus, with the atoms at rest and no spin. η is that tensor's asymmetry, from 0 to 1, and near 1 the sign of C_Q means little. Q is 2.85783 for ²H, −25.58 for ¹⁷O, 772 for ¹¹⁵In, 107 for ⁷¹Ga and 122 for ⁶⁷Zn, in mb (Pyykkö, Mol. Phys. 116, 1328, 2018), the last good to 8%. The cores are frozen, so their polarisation is left out. The atoms described are any H, any hydroxyl's O, the nearest metal to any H on metal and, where electrons are trapped, the nearby metal or pair of metals whose spheres gain most s electrons in r²SCAN. Beside an H, those must also match the metals that hold the electrons in our DFT code. If that leaves no O or no metal, the most changed one is added, which is that within 4 Å whose 1s level the defect moves most, up or down. In, Ga and Zn count as bonded to O within 2.65, 2.35 and 2.5 Å, and to H within 2.45, 2.2 and 2.25, and H to O within 1.3.", "film's_making": "The film is modelled by 7 cubic, periodic and stoichiometric cells of 161 atoms, with no surface and no hydrogen of their own. A learned potential cooled each from a melt, at 10 K/ps from 1,900 to 700 K, at no pressure. 1 more of this film's cells was dropped for beginning to crystallise. r²SCAN relaxed the cells to zero pressure, though a cube keeps a shear stress of about 1 GPa, and aged them: it put a vacancy (neutral, and +2) or a proton at each O, or a hydride beside each metal atom, relaxed, undid that and relaxed again, and kept any form that was over 0.04 eV lower with no O–O or metal–metal bond. A wider search can still find lower ones. A sputtered or ALD film isn't made so, and its structure may differ.", "known_errors": "Against PySCF's r²SCAN with all electrons in 11 small molecules, the gradients at In, Ga and Zn were on average 10 to 12% too small with the usual potentials, and 2 to 4% with semicore ones, which free the next s and p shells. With either they were about 4% too small at O, and 3% too large at H. In four cells of amorphous InGaZnO₄, semicore potentials raised In's by 10%, Ga's by 9% and Zn's by 4%. No value here is corrected for that. In five defects' cells with the usual potentials, a cutoff of 600 eV or four k-points moved an element's in r²SCAN by under 1% on average. No larger cell was tried, and no second code has repeated a film.", "lab_check": "Against seven measured couplings of Zn, Ga and O in crystalline oxides and hydroxides, r²SCAN's median miss was 20%, which misses our bar of 15%, LAK's 20% and HSE06's 18%. r²SCAN's were 20 to 26% too small at three Ga, 43% at the one Zn, and up to 17% too large at three O. With semicore potentials, which we tried afterwards, its median miss was 18%. We found none at In or H, or in a film.", "series": "Quadrupole couplings: single H atoms in oxygen vacancies in amorphous In–Ga–Zn oxide (In:Ga:Zn = 2:1:2)", "cell": {"name": "cell 4, site 117", "atoms_with_no_defect": "In28 Ga14 Zn28 O91", "side_Å": 12.72, "film's_density_g/cm³": 6.03}, "charge": "−1", "hydrogen_is": "H on metal", "metals_about_the_vacant_site_in_the_perfect_film": "In2Zn2", "atoms_within_4_Å_of_the_defect_or_described_below,_by_their_numbers_in_this_cell,_xyz_in_Å": "the vacant site: 0.09 -0.18 0.32; H 160: 0.00 0.00 0.00; In 18: 0.30 1.10 -1.45; In 26: 1.39 -1.55 -0.80; O 153: 2.22 -1.37 1.06; Zn 56: -0.61 1.86 1.68; O 144: 0.28 -0.86 -2.47; O 90: -0.17 2.83 0.02; O 155: 2.65 0.40 -1.08; Zn 49: 0.95 0.58 3.01; Zn 47: -1.91 -0.97 2.40; O 87: -2.74 -0.62 -1.48; O 149: -2.32 -2.31 1.06; O 154: -2.38 0.92 2.21; O 111: -0.17 -0.95 3.52; O 81: -1.54 1.92 -2.31; O 109: 0.26 -3.44 -0.88; In 4: 3.66 0.24 0.77; O 79: 2.80 1.00 2.72; O 115: 1.24 2.19 -2.89; Zn 61: -1.39 -3.74 0.26; Zn 42: -1.82 3.32 -0.92", "about_this_form": ["In r²SCAN this form's highest filled level lies over the conduction edge or within 0.3 eV of it, so in a larger cell the band may take its electrons.", "Its H is bonded as at charge +1, and metals nearby trap the two further electrons. Except in Ga-rich films with no In, such forms nearly always lie over their site's form at +1 in HSE06, even with the Fermi level at the conduction edge.", "The film doesn't go back once this defect is undone, so its changes include a lasting rearrangement."], "nuclei": [{"nucleus": "²H of atom 160", "is": "an H on metal", "neighbours_(and_how_many_O_each_metal_has)": "In at 1.84 Å (5 O), In at 2.23 Å (5 O); nearest O at 2.63 and 2.82 Å", "C_Q_MHz": {"r²SCAN": 0.034, "LAK": 0.035, "HSE06": 0.035}, "η": {"r²SCAN": 0.71, "LAK": 0.73, "HSE06": 0.72}}, {"nucleus": "¹⁷O of atom 154", "is": "the most changed O within 4 Å", "neighbours_(and_how_many_O_each_metal_has)": "Ga at 1.86 Å (4 O), Zn at 1.95 Å (4 O), Zn at 2.07 Å (2 O), In at 2.43 Å (6 O)", "from_the_defect_Å": 3.3, "in_the_perfect_film": "Ga at 1.83 Å (4 O), Zn at 1.94 Å (4 O), In at 2.28 Å (6 O)", "moved_from_there_Å": 0.15, "in_the_perfect_film_in_r²SCAN": {"C_Q_MHz": 4.58, "η": 0.11}, "C_Q_MHz": {"r²SCAN": -1.84, "LAK": -1.81, "HSE06": -1.92}, "η": {"r²SCAN": 0.94, "LAK": 0.84, "HSE06": 0.87}}, {"nucleus": "¹¹⁵In of atom 18", "is": "the nearest metal to an H on metal", "neighbours": "O at 2.05, 2.19, 2.21, 2.31 and 2.49 Å; H at 1.84 Å; nearest metal In at 2.94 Å", "from_the_defect_Å": 1.84, "in_the_perfect_film": "O at 2.11, 2.11, 2.13, 2.14 and 2.38 Å; nearest metal In at 3.03 Å", "moved_from_there_Å": 0.75, "in_the_perfect_film_in_r²SCAN": {"C_Q_MHz": -210, "η": 0.72}, "C_Q_MHz": {"r²SCAN": -359, "LAK": -358, "HSE06": -376}, "η": {"r²SCAN": 0.42, "LAK": 0.41, "HSE06": 0.43}}, {"nucleus": "⁶⁷Zn of atom 56", "is": "a metal with a share of the trapped electrons", "neighbours": "O at 1.98 and 2.07 Å; nearest metal Zn at 2.41 Å", "from_the_defect_Å": 2.55, "in_the_perfect_film": "O at 1.94, 1.96, 2.03 and 2.08 Å; nearest metal In at 3.03 Å", "moved_from_there_Å": 2.26, "s_electrons_gained_in_r²SCAN": 0.17, "in_the_perfect_film_in_r²SCAN": {"C_Q_MHz": -24.8, "η": 0.49}, "C_Q_MHz": {"r²SCAN": 35.2, "LAK": 36.2, "HSE06": 36.2}, "η": {"r²SCAN": 0.55, "LAK": 0.52, "HSE06": 0.53}}, {"nucleus": "⁶⁷Zn of atom 49", "is": "a metal with a share of the trapped electrons", "neighbours": "O at 1.92, 1.97 and 2.08 Å; nearest metal Zn at 2.41 Å", "from_the_defect_Å": 2.92, "in_the_perfect_film": "O at 1.90, 1.94, 2.08 and 2.08 Å; nearest metal Zn at 2.75 Å", "moved_from_there_Å": 1.2, "s_electrons_gained_in_r²SCAN": 0.07, "in_the_perfect_film_in_r²SCAN": {"C_Q_MHz": -24.9, "η": 0.98}, "C_Q_MHz": {"r²SCAN": -23.9, "LAK": -23.6, "HSE06": -24.3}, "η": {"r²SCAN": 0.33, "LAK": 0.4, "HSE06": 0.4}}], "other_atoms_within_4_Å": {"columns": "the atom (and its neighbours), its distance from the defect in Å, C_Q in MHz in the perfect film in r²SCAN, the same here in r²SCAN, LAK and HSE06, and η here in r²SCAN", "rows": ["In 26 (5 O and 1 H, was 6 O) 2.19 147 -243 -242 -257 0.37", "O 153 (In3, was In3Zn) 2.55 1.64 3.92 3.54 4.20 0.40", "O 144 (In3, was In3Ga) 2.63 3.03 3.18 -2.94 3.40 0.99", "O 90 (In2Zn2, was InZn2) 2.83 4.16 -1.77 -1.72 -1.96 0.73", "O 155 (In3Zn) 2.89 3.75 -3.12 -2.94 -3.28 0.66", "Zn 47 (4 O) 2.99 14.3 25.3 25.8 25.7 0.34", "O 87 (Ga2Zn, was InGa2) 3.18 3.07 4.30 4.05 4.40 0.30", "O 149 (Zn3) 3.30 3.79 5.12 4.78 5.27 0.44", "O 111 (In2Zn2) 3.30 2.29 2.31 2.14 2.43 0.19", "O 81 (In2GaZn) 3.38 1.30 1.40 1.28 1.56 0.88", "O 109 (In2GaZn) 3.47 0.88 -1.08 -1.09 -1.10 0.66", "In 4 (5 O, was 6 O) 3.62 337 311 306 324 0.92", "O 79 (InZn3) 3.81 -2.79 1.30 1.36 1.35 0.11", "O 115 (In2Zn) 3.84 4.29 3.47 3.16 3.69 0.85", "Zn 61 (4 O, was 5 O) 3.85 20.1 32.9 33.6 33.3 0.69", "Zn 42 (4 O) 3.90 22.0 24.1 24.6 24.7 0.81"]}, "run_times": ["r²SCAN ground state, with core levels and field gradients, in VASP, 2 runs (161 atoms): 656 to 863 s each on 16 vCPUs (AMD EPYC, Intel Xeon).", "LAK ground state, with core levels and field gradients, in VASP (161 atoms): 662 s on 16 vCPUs (AMD EPYC).", "HSE06 ground state, with core levels and field gradients, in VASP (161 atoms): 2,909 s on 16 vCPUs (AMD EPYC)."]}